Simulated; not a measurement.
{"title": "Mo dissolved in ScAl", "series": ["Guests in ScAl, on the Al site", "Guests in ScAl, on the Sc site", "Mo in intermetallic compounds, on a host atom's site"], "method": "Plane-wave PAW DFT in our DFT code, in a neutral periodic cell of the ideal crystal, of fixed size, at 0 K, with no zero-point energy or spin–orbit coupling. The learned potential PET-OMat-S 1.0 proposed starting structures, and gives none of the values. r²SCAN relaxed them with quicker settings: a 2×2×2 k-mesh, a smearing of 0.2 eV, coarser grids, larger cores for a host's late metals, and plane waves that fade out around 390 eV. r²SCAN's energies are single points at those structures, on a 5×5×5 mesh (interpolated from a coarser one) with that cutoff at 450 eV and a search for lower electronic and magnetic states, and are extrapolated from a smearing of 0.1 eV to none. PBEsol, RPBE and optB86b-vdW gave single points on the coarse mesh, with spin only where r²SCAN has moments and with those structures stretched to each one's own lattice, and take r²SCAN's correction for the mesh. As a second code, VASP repeated r²SCAN's single points on the coarse mesh, at 600 eV and with its own PAW datasets, and takes the same correction. It's left out where its run seems to have lost the guest's moment, or didn't converge.", "definitions": "A solution energy is that of putting one guest atom in the crystal, and is positive where that costs energy. The guest comes from body-centred cubic Mo. A removed host atom goes to a reservoir at either of two limits. Each is where the host meets that pure element (hexagonal close-packed Sc; face-centred cubic Al) or, if that comes first, where the other element's vacancies cost nothing. Each method has its own limits, which are named as in r²SCAN. These are outer bounds, which ignore antisites, the host's other compounds and any that the guest would form. A relaxation volume is by how much the defect would swell a free crystal, from the cell's pressure. The strain energy is roughly what that swelling would take off the solution energy, and hasn't been taken off. A route's highest saddle includes the making of any vacancy, and so is its activation energy in equilibrium, along its easiest direction. Routes and sites that aren't listed aren't compared, and may be lower.", "known_errors": "These solution energies haven't been checked against measurements. In compounds, activation energies were on average 51% off the measured ones, and 9 of 10 were too high. That misses our mark for the values. In tests, a final mesh 1.6 times as dense moved 9 solution energies by 0.03 eV on average (0.9% of their size, and 0.06 eV at most). Cells of twice the size moved 15 solution energies by 0.05 eV on average (1.4% of their size, and 0.19 eV at most). VASP in our DFT code's place moved 9 solution energies by 0.01 eV on average (0.3% of their size, and 0.03 eV at most).", "doubts": ["Some of these results are doubtful; see the notes after them."], "host": {"name": "ScAl", "structure": "CsCl type", "space_group": "Pm-3m (221)", "r²SCAN lattice constants, Å": [3.371, 3.371, 3.371], "r²SCAN bulk modulus, GPa": 81, "supercell": "108 sites, at least 14.3 Å from their images", "formation energy, eV per atom": {"r²SCAN": -0.49, "PBEsol": -0.47, "RPBE": -0.43, "optB86b-vdW": -0.48, "r²SCAN in VASP": -0.49}, "r²SCAN mean Bader charges, e": {"Sc": 1.28, "Al": -1.28}, "r²SCAN chemical potentials, in eV from the pure elements'": {"Sc-rich": {"Sc": 0.0, "Al": -0.98}, "Al-rich": {"Sc": -0.98, "Al": 0.0}}}, "sites": {"on the Sc site": {"solution energy, eV": {"against pure Sc": {"r²SCAN": 1.74, "PBEsol": 1.74, "RPBE": 1.61, "optB86b-vdW": 1.76}, "Sc-rich": {"r²SCAN": 1.74, "PBEsol": 1.74, "RPBE": 1.61, "optB86b-vdW": 1.76}, "Al-rich": {"r²SCAN": 0.76, "PBEsol": 0.8, "RPBE": 0.75, "optB86b-vdW": 0.81}}, "agreement": "r²SCAN, PBEsol, RPBE and optB86b-vdW put its value against pure Sc from 1.61 to 1.76 eV, a spread of 9% of r²SCAN's value.", "in r²SCAN": {"guest's nearest atoms' distances, Å": {"Al": [2.75, 2.75, 2.75, 2.75, 2.75, 2.75, 2.75, 2.75], "Sc": [3.37, 3.37, 3.38, 3.4, 3.41, 3.41]}, "guest's Bader charge, e": -1.59, "guest's Bader volume, Å³": 26.2, "guest's moment, μB": 1.36, "relaxation volume, Å³": -7.2, "guest's moment in the other methods, μB": {"PBEsol": 0.0, "RPBE": 0.0, "optB86b-vdW": 0.0}, "those distances in the perfect crystal, Å": {"Al": [2.92, 2.92, 2.92, 2.92, 2.92, 2.92, 2.92, 2.92], "Sc": [3.37, 3.37, 3.37, 3.37, 3.37, 3.37]}, "guest's distance from the site, Å": 0.02, "largest move of a host atom, Å": 0.19, "strain energy of the fixed cell, eV": 0.01, "atoms around the guest (x y z from it, Å)": "Al -1.59 -1.58 1.58; Al 1.60 -1.58 1.58; Al -1.58 1.60 1.57; Al -1.58 -1.57 -1.60; Al 1.59 1.60 1.57; Al 1.59 -1.57 -1.60; Al -1.57 1.59 -1.59; Al 1.58 1.59 -1.59; Sc 0.01 0.01 3.37; Sc 0.01 -3.37 -0.01; Sc -3.38 0.01 -0.01; Sc 3.40 0.01 -0.01; Sc 0.01 3.41 -0.01; Sc 0.01 0.01 -3.41"}}, "on the Al site": {"solution energy, eV": {"against pure Al": {"r²SCAN": 0.04, "PBEsol": 0.21, "RPBE": 0.08, "optB86b-vdW": 0.14, "r²SCAN in VASP": 0.04}, "Sc-rich": {"r²SCAN": -0.94, "PBEsol": -0.73, "RPBE": -0.78, "optB86b-vdW": -0.81, "r²SCAN in VASP": -0.94}, "Al-rich": {"r²SCAN": 0.04, "PBEsol": 0.21, "RPBE": 0.08, "optB86b-vdW": 0.14, "r²SCAN in VASP": 0.04}}, "agreement": "r²SCAN, PBEsol, RPBE and optB86b-vdW put its value against pure Al from 0.04 to 0.21 eV.", "in r²SCAN": {"guest's nearest atoms' distances, Å": {"Sc": [2.89, 2.89, 2.89, 2.89, 2.89, 2.89, 2.89, 2.89], "Al": [3.28, 3.28, 3.28, 3.29, 3.29, 3.29]}, "guest's Bader charge, e": -1.63, "guest's Bader volume, Å³": 27.5, "guest's moment, μB": 0.0, "relaxation volume, Å³": -0.8, "those distances in the perfect crystal, Å": {"Sc": [2.92, 2.92, 2.92, 2.92, 2.92, 2.92, 2.92, 2.92], "Al": [3.37, 3.37, 3.37, 3.37, 3.37, 3.37]}, "guest's distance from the site, Å": 0.0, "largest move of a host atom, Å": 0.09, "strain energy of the fixed cell, eV": 0.0, "atoms around the guest (x y z from it, Å)": "Sc 1.67 -1.67 1.67; Sc -1.67 1.67 1.67; Sc 1.67 1.67 -1.67; Sc -1.67 -1.67 -1.67; Sc 1.67 -1.67 -1.67; Sc 1.67 1.67 1.67; Sc -1.67 -1.67 1.67; Sc -1.67 1.67 -1.67; Al 0.00 -3.28 0.00; Al 3.28 0.00 0.00; Al 0.00 3.28 0.00; Al -3.29 0.00 0.00; Al 0.00 0.00 3.29; Al 0.00 0.00 -3.29"}}}, "compared": {"Sc-rich": {"lowest of these sites": {"r²SCAN": "Al site", "PBEsol": "Al site", "RPBE": "Al site", "optB86b-vdW": "Al site"}, "each route's highest saddle over the guest on its lowest site, eV": {"by Sc vacancies": {"r²SCAN": 5.31, "PBEsol": 5.1, "RPBE": 4.6, "optB86b-vdW": 5.03, "r²SCAN in VASP": 5.31}, "by Al vacancies": {"r²SCAN": 3.52, "PBEsol": 3.5, "RPBE": 3.1, "optB86b-vdW": 3.4, "r²SCAN in VASP": 3.53}}, "lowest of these routes": {"r²SCAN": "by Al vacancies", "PBEsol": "by Al vacancies", "RPBE": "by Al vacancies", "optB86b-vdW": "by Al vacancies", "r²SCAN in VASP": "by Al vacancies"}}, "Al-rich": {"lowest of these sites": {"r²SCAN": "Al site", "PBEsol": "Al site", "RPBE": "Al site", "optB86b-vdW": "Al site"}, "each route's highest saddle over the guest on its lowest site, eV": {"by Sc vacancies": {"r²SCAN": 2.35, "PBEsol": 2.3, "RPBE": 2.0, "optB86b-vdW": 2.17, "r²SCAN in VASP": 2.38}, "by Al vacancies": {"r²SCAN": 4.51, "PBEsol": 4.43, "RPBE": 3.97, "optB86b-vdW": 4.35, "r²SCAN in VASP": 4.51}}, "lowest of these routes": {"r²SCAN": "by Sc vacancies", "PBEsol": "by Sc vacancies", "RPBE": "by Sc vacancies", "optB86b-vdW": "by Sc vacancies", "r²SCAN in VASP": "by Sc vacancies"}}}, "notes_on_the_results": {"doubts": ["The route by Sc vacancies has doubts, which its own record lists.", "The route by Al vacancies has doubts, which its own record lists."]}, "run_times": ["r²SCAN relaxation of the perfect supercell, in our DFT code (108 atoms): 83 s on 16 vCPUs (AMD EPYC).", "r²SCAN single points at the full cutoff, on the fine mesh with a search for lower electronic states, and on the coarse mesh, in our DFT code, 3 runs (108 atoms): 31 to 40 s each on one H100.", "single points in PBEsol, RPBE, optB86b-vdW, in our DFT code, 3 runs (108 atoms): 9 to 34 s each on one H100.", "relaxations of a reference crystal or molecule in each functional, in our DFT code, 8 runs (1 to 2 atoms): 5 to 20 s each on 8 vCPUs (AMD EPYC).", "a search for single sites' forms with the learned potential PET-OMat-S 1.0, which only proposes structures, 2 runs (108 atoms): 51 to 91 s each on 4 vCPUs (AMD EPYC).", "r²SCAN relaxations of one site, in our DFT code, 2 runs (108 atoms): 174 to 1,123 s each on 8 vCPUs (AMD EPYC 9755)."]}